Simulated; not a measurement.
{"formula": "ZnHfTeO6", "space_group": "P-31c", "property": "band gap", "method": {"name": "HSE06, without phonons or spin–orbit coupling, but for the values that name the coupling", "program": "dft", "known_error": "In our tests on crystals other than halides to which it gave 4 to 6 eV, HSE06 missed 14 measured band gaps by 0.4 eV on average, nearly always too narrow, and 28 edges of absorption by as much, either way."}, "notes": ["HSE06's band edges were sought on its k-mesh, at points where the ground state's bands lie at or near their edges, and where its own levels pointed to a narrower gap. So a place that symmetry doesn't fix is usually taken from those bands, and is only rough.", "The change that spin–orbit coupling makes to the gap is from HSE06 made self-consistent with it.", "Coordinates of k are in the reciprocal axes of the conventional cell."], "structure": {"cell": {"a": 5.261, "c": 8.89}, "sites": [["Zn", "2b", 0, 0, 0], ["Hf", "2c", "1/3", "2/3", 0.25], ["Te", "2d", "2/3", "1/3", 0.25], ["O", "12i", 0.0223, 0.362, 0.6315]], "relaxed_in": "r²SCAN", "starting_structure": "a calculated one from the Alexandria database"}, "values": {"band_gap_eV": 4.12, "gap_type": "indirect", "valence_top_at": "near k = (0.46, −0.21, 0.33)", "conduction_bottom_at": "Γ", "least_direct_gap_eV": 4.16, "least_direct_gap_at": "Γ", "band_gap_with_spin_orbit_eV": 4.12, "least_direct_gap_with_spin_orbit_eV": 4.17}, "ground_state": {"method": "r²SCAN", "program": "dft", "energy_above_hull_meV_per_atom": 149, "band_gap_eV": 2.96, "band_gap_with_spin_orbit_eV": 2.96, "magnetic_order": "none"}, "notes_on_the_results": {"notes": ["The remaining notes are on the crystal's structure and ground state.", "The crystal lies 149 meV per atom above another structure of this formula, one from our own calculations in space group P321."]}, "run_times": {"this_property": ["HSE06 single point with band energies, 2 runs (18 atoms): 15 s (32 k-points, bands at 1 k-point) and 29 s (48 k-points, bands at 3 k-points) on 16 vCPUs (AMD EPYC).", "HSE06+SOC single point with band energies (18 atoms, 32 k-points, bands at 1 k-point): 56 s on 32 vCPUs (AMD EPYC).", "Together these used 42 vCPU-minutes."]}}